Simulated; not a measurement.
{"formula": "BaZr(BO3)2", "space_group": "R-3c", "property": "Seebeck coefficient against doping and temperature", "of": {"carriers": "holes"}, "method": {"name": "Boltzmann equation at a constant relaxation time, on r²SCAN's bands with spin–orbit coupling", "program": "The DFT code and BoltzTraP2 26.3.1", "known_error": "In our only tests with gaps over 1 eV in r²SCAN, on three oxides and TiCoSb, whose gaps reach 2.2 eV, it fell short of all 14 measured coefficients, typically by a third. Our checks add no k-points between the lines that a note describes, so a value can occasionally be off by several times what they show, above all where many bands cross near an edge, as in a supercell."}, "notes": ["Each mass is that of one parabolic band with as many holes and the same conductivity or Seebeck coefficient.", "The values without an axis are for grains of all orientations side by side.", "While one sign of carrier conducts, the coefficient depends on how the relaxation time changes with energy, and not on its length. The second set of values has scattering in proportion to the density of states, which in doped crystals missed measurements by more, nearly always falling short, and sometimes had the wrong sign.", "Doping only moves the Fermi level in the static crystal's bands, which is crude at 10²¹ per cm³. Phonon drag and polarons are left out, and whether the crystal can be so doped or so heated isn't calculated.", "The remaining notes are on the crystal's structure and ground state.", "The gap in r²SCAN is typically 20 to 30% too narrow, by our tests."], "caution": "Some of these results are doubtful; see the notes after them.", "structure": {"cell": {"a": 5.173, "c": 34.048}, "sites": [["Ba", "6a", 0, 0, 0.25], ["Zr", "6b", 0, 0, 0], ["B", "12c", 0, 0, 0.1309], ["O", "36f", 0.0347, 0.459, 0.2968]], "relaxed_in": "r²SCAN", "starting_structure": "a measured one from the Crystallography Open Database"}, "values": {"net_doping_per_cm3": [1e+18, 1e+19, 1e+20, 1e+21], "seebeck_coefficient_microvolt_per_K": {"300 K": [651, 453, 258, 90], "600 K": [733, 535, 337, 151], "900 K": [779, 581, 383, 191]}, "seebeck_coefficient_with_scattering_by_density_of_states_microvolt_per_K": {"300 K": [612, 414, 220, 62], "600 K": [688, 490, 292, 106], "900 K": [729, 531, 333, 140]}, "seebeck_coefficient_by_axis_microvolt_per_K": {"a": {"300 K": [657, 458, 263, 93], "600 K": [738, 540, 342, 155], "900 K": [784, 586, 388, 195]}, "c": {"300 K": [627, 429, 233, null], "600 K": [702, 503, null, null], "900 K": [null, null, null, null]}}, "conductivity_over_relaxation_time_1e18_per_ohm_m_s": {"300 K": [0.0089, 0.089, 0.89, 8.8], "600 K": [0.0085, 0.085, 0.85, 8.1], "900 K": [0.0076, 0.076, 0.76, 7.1]}, "conductivity_over_relaxation_time_by_axis_1e18_per_ohm_m_s": {"a": {"300 K": [0.011, 0.11, 1.1, 12], "600 K": [0.011, 0.11, 1.1, 11], "900 K": [0.01, 0.1, 1.0, 9.5]}, "c": {"300 K": [0.0047, 0.047, 0.45, null], "600 K": [0.0036, 0.036, null, null], "900 K": [null, null, null, null]}}, "fermi_level_below_the_valence_band_top_eV": {"300 K": [-0.13, -0.07, -0.01, 0.1], "600 K": [-0.32, -0.2, -0.07, 0.08], "900 K": [-0.53, -0.35, -0.17, 0.04]}, "conductivity_mass_in_electron_masses": {"300 K": [3.2, 3.2, 3.2, 3.2], "600 K": [3.3, 3.3, 3.3, 3.5], "900 K": [3.7, 3.7, 3.7, 4.0]}, "seebeck_mass_in_electron_masses": {"300 K": [3.4, 3.4, 3.4, 3.2], "600 K": [3.2, 3.2, 3.2, 3.1], "900 K": [3.1, 3.1, 3.0, 3.0]}, "highest_power_factor_over_relaxation_time_1e10_W_per_m_K2_s": {"300 K": 8.0, "600 K": 19, "900 K": 26}, "doping_at_that_power_factor_per_cm3": {"300 K": 5e+20, "600 K": 9e+20, "900 K": 1e+21}, "seebeck_coefficient_at_that_power_factor_microvolt_per_K": {"300 K": 139, "600 K": 156, "900 K": 191}, "gap_of_these_bands_eV": 4.86}, "ground_state": {"method": "r²SCAN", "program": "dft", "energy_above_hull_meV_per_atom": 0, "magnetic_order": "none"}, "notes_on_the_results": {"notes": ["The bands have a gap of 4.86 eV, against a gap of 4.86 eV without spin–orbit coupling.", "Within 0.3 eV of their top, the valence bands have maxima at Γ (one valley), at the zone-boundary point k = (0, 0, 1.5) (one valley, 0.05 eV lower), at Γ (one valley, 0.23 eV lower) and at the zone-boundary point k = (0, 0, 1.5) (one valley, 0.29 eV lower). Here k is in the reciprocal axes of the conventional cell. Valleys with a barrier of under 15 meV between them count as one. Where two bands cross, the interpolation can make the crossing look like a valley.", "The sums count the calculated bands' states within 1.2 eV of the band edges, with BoltzTraP2's limit on the Fermi function's argument (fd._FD_XMAX) set to 60. For the second set, our script finds the mean squared velocity at each energy in bins of 0.005 meV, on up to eight randomly shifted k-meshes.", "BoltzTraP2 interpolated the bands from 116 k-points that symmetry leaves distinct, and misses further points near the edges by about 1 meV. The crystal's lattice planes lie up to 11.3 Å apart, so each k-point near a band edge was put on a line of 16 across the zone, at right angles to those planes. As a check, the sums were repeated with lines of half as many, and with a Fourier series that is smoother from one line to the next, each time with other random shifts. That changes the given tables of Seebeck coefficients and conductivities by 5% or less, with a coefficient's size taken as at least 86 μV/K and at most 500. Any that it changes by over 5%, or doesn't give, is null, as is an axis's coefficient wherever its conductivity is. So is any mass or power factor that rests on one, or itself changes by over 10%, or whose best doping isn't settled.", "The highest power factor is sought among the dopings of 10¹⁷ to 10²¹ per cm³ that give the coefficient the carriers' own sign, and leave the Fermi level within 0.5 eV of the gap. At 900 K it is still rising at one of those limits."]}, "run_times": {"this_property": ["r²SCAN+SOC single point with band energies, 3 runs (20 atoms, 49 k-points): from 16 s (bands at 28 k-points) to 53 s (bands at 84 k-points) on 16 vCPUs, summing to 87 s.", "BoltzTraP2, band interpolation and Boltzmann transport, 3 runs (20 atoms, 20 bands): from 32 s to 64 s (both of those: 116 irreducible k-points) on 4 vCPUs (AMD EPYC), summing to 2.5 min.", "BoltzTraP2, band interpolation and search for valleys (20 atoms, 20 bands, 38 irreducible k-points): 2 s on 4 vCPUs (Intel Xeon).", "Together these used 33 vCPU-minutes."]}}